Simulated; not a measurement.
{"title": "Infrared bands before and after a step. H* + H* → H₂(g), at two bonded surface atoms (Si–H and Ge–H) on H-covered Si(110)", "sort": "recombinative desorption", "process": "epitaxy on Si from the vapour, or its doping, pretreatment or contamination", "equation": "H* + H* → H₂(g)", "surface": "H-covered Si(110): unreconstructed. Each dangling bond bears H. The site is two bonded surface atoms (Si and Ge), which each bear H. In the equation, * marks a group on the surface.", "series": [{"series": "recombinative desorption, as the site's atoms change (reaction: H* + H* → H₂(g); crystal: Si; face: (110); cover of the other sites: H; site: two bonded surface atoms)", "what_changes": "the site's atoms", "here": "at two bonded surface atoms (Si–H and Ge–H)"}, {"series": "recombinative desorption, as the face changes (reaction: H* + H* → H₂(g); crystal: Si; cover of the other sites: H; site's atoms: Si and Ge)", "what_changes": "the face", "here": "(110), at two bonded surface atoms (Si–H and Ge–H)"}, {"series": "recombinative desorption, as the reaction changes (crystal: Si; face: (110); cover of the other sites: H; site: two bonded surface atoms; site's atoms: Si and Ge)", "what_changes": "the reaction", "here": "H* + H* → H₂(g), at two bonded surface atoms (Si–H and Ge–H)"}, {"series": "recombinative desorption, as the site changes (reaction: H* + H* → H₂(g); crystal: Si; face: (110); cover of the other sites: H; site's atoms: Si and Ge)", "what_changes": "the site", "here": "at two bonded surface atoms (Si–H and Ge–H)"}], "method": {"structures": "The slab has 5 atomic layers, and was built at the bulk's r²SCAN+rVV10 lattice constants. Its lowest layer is held, as is the underside's ending of H. The top's reconstruction and cover were chosen, and weren't tested against others. A learned potential (or in a few steps a rule) proposed the step's product, and r²SCAN+rVV10 in our DFT code relaxed it and the surface before the step. Lower forms may exist. The periodic cell is 11.53 by 10.87 Å at 90°, with about 10 Å of vacuum along z. For this record each method relaxed all but the 24 held atoms again, in that same cell, by our quasi-Newton optimiser on VASP's forces, to 0.015 eV/Å unless a doubt says otherwise.", "dft": "Plane-wave PAW DFT in VASP 6.6.1, with a cutoff of 520 eV, a 2×2 mesh of k-points shifted from Γ by 0.5 and 0.5 of a step, Gaussian smearing of 0.02 eV, a dipole correction, and no spin unless a note says so. A value is r²SCAN+rVV10's unless it names another method.", "vibrations": "Each method's force constants are from central differences of its forces, at ±0.03 Å, or ±0.015 Å for an H on C, N, O, F or another H. Only the atoms whose positions are listed move: the added and the reacting groups, some other groups whose bond to H the step stretches, shortens or turns, and some of the atoms that hold them. The others are held in place, and atoms that a translation of the slab relates share their constants.", "bands": "A band gathers nearby modes with one assignment, and gives their summed intensity and their mean wavenumber, weighted by the intensities of r²SCAN+rVV10's modes. Another method's modes, and those with every moving H replaced by D, are matched by overlap, and left out where that is poor. Modes under 300 cm⁻¹ aren't given, nor the slab's own, nor most that are dark because like groups move out of phase. A band's coupling is the kinetic energy that the held neighbours would have as free masses, as a share of its own. It's stated from 4%, where the band is less sure, and the band is left out from 8%, or from 30% for a ligand's own motion. Some that are given still lie among the slab's own phonons, and would mix with them.", "assignments": "Our code makes the assignments, by each bond's share of the potential energy and the bends' kinetic energies. Shares are rough for bends, and for bonds in a ring or a bridge, so a name with a share under half is unsure too. “On” lists a group's bonded neighbours, and a dash says nothing of a bond's order. A force constant is the Cartesian one between the bond's two atoms, along the bond, and not a valence one.", "intensities": "An intensity is the usual double-harmonic one, per mole of cells, for only the named directions of the field. The normal one is from the slope of the whole cell's dipole, so it includes the slab's screening, and is that for a field in the vacuum. That slope is found from the forces in fields of ±0.1 V/Å. The in-plane one sums both directions, from PBEsol's Born charges by perturbation theory, with no dipole correction. These are rough on so few k-points, and what their sum misses zero by is taken off the slab's own heavy atoms. ", "anharmonicity": "“With anharmonicity” is an estimate for stretches of H, which takes each bond as a Morse oscillator whose exponent is from DFT's forces at ±0.06 Å, with one exponent for all of a carbon's H. It's rough for hydrogen-bonded groups."}, "known_errors": ["Against 31 measured bands of groups on semiconductors, r²SCAN+rVV10's wavenumbers (with anharmonicity for stretches of H, and otherwise harmonic) are a median 0.6% off, or 12 cm⁻¹, with 12 too high. 30 are within 6%, and the worst is 7% off. Of 23 differences of 20 cm⁻¹ or more between like bands, 23 have the right sign, and their median error is 30%. That passed our marks, which were a median of 2.5%, nine in ten within 6%, four signs in five, and differences to 50%.", "Intensities weren't checked on surfaces. In 21 measured bands of 8 small gases, r²SCAN+rVV10's are a median 18% off, and lie between 0.7 and 1.6 times the measured ones, which are themselves unsure by 10 to 20%.", "On 10 structures, letting one more shell of atoms move moved the bands above 1200 cm⁻¹ by a median of under 0.1% (at most 0.9%), and moved or split the lower ones by a median 0.7% (at most 7.4%). The former's intensities of over 10 km/mol changed by a median of under 1% (at most 87%).", "On 10 structures, a cutoff of 800 eV with finer grids (or on a metal a finer k-mesh and semicore shells) moved the bands above 1200 cm⁻¹ by a median 0.4% (at most 0.9%), and moved or split the lower ones by a median 0.2% (at most 2.1%). The former's intensities of over 10 km/mol changed by a median 3% (at most 25%).", "Wavenumbers are unscaled, and are for this one structure at rest, with its periodic images moving in phase. Overtones, Fermi resonances, line widths, temperature, other conformers and sites, and coupling to groups that are held are all left out."], "before_the_step": {"moving_atoms": "GeSi₂H₃", "modes_given": "9 of 18", "bands": [{"assignment": "Si–H stretch of SiH on Ge and two Si", "at": "Si4 Si5", "modes": 2, "harmonic_per_cm": {"r²SCAN+rVV10": 2152, "rev-vdW-DF2": 2075, "PBEsol": 2088}, "with_anharmonicity_per_cm": 2072, "harmonic_with_D_per_cm": 1547, "bond_Å": {"r²SCAN+rVV10": 1.494, "rev-vdW-DF2": 1.507, "PBEsol": 1.508}, "force_constant_eV_per_Å2": 15.9}, {"assignment": "Ge–H stretch of GeH on three Si", "at": "Ge2", "modes": 1, "harmonic_per_cm": {"r²SCAN+rVV10": 2063, "rev-vdW-DF2": 1977, "PBEsol": 2005}, "with_anharmonicity_per_cm": 1982, "harmonic_with_D_per_cm": 1468, "normal_intensity_km_per_mol": {"r²SCAN+rVV10": 15, "rev-vdW-DF2": 14, "PBEsol": 12}, "in_plane_intensity_km_per_mol": {"PBEsol": 140}, "bond_Å": {"r²SCAN+rVV10": 1.541, "rev-vdW-DF2": 1.555, "PBEsol": 1.548}, "force_constant_eV_per_Å2": 14.8}, {"assignment": "bend of SiH on Ge and two Si", "at": "Si4 Si5", "modes": 4, "harmonic_per_cm": {"r²SCAN+rVV10": 629, "rev-vdW-DF2": 605, "PBEsol": 591}, "range_per_cm": [625, 635], "harmonic_with_D_per_cm": 474, "normal_intensity_km_per_mol": {"r²SCAN+rVV10": 1.8, "rev-vdW-DF2": 1.9, "PBEsol": 1.3}}, {"assignment": "bend of GeH on three Si", "at": "Ge2", "modes": 2, "harmonic_per_cm": {"r²SCAN+rVV10": 581, "rev-vdW-DF2": 561, "PBEsol": 553}, "range_per_cm": [576, 582], "harmonic_with_D_per_cm": 417, "normal_intensity_km_per_mol": {"r²SCAN+rVV10": 1.7, "rev-vdW-DF2": 1.7, "PBEsol": 1.2}}], "agreement": "rev-vdW-DF2's wavenumbers lie a mean 3.8% below r²SCAN+rVV10's, and it agrees on the order of 2 of 2 pairs of bands 20 to 200 cm⁻¹ apart. PBEsol's wavenumbers lie a mean 4.2% below r²SCAN+rVV10's, and it agrees on the order of 2 of 2 pairs of bands 20 to 200 cm⁻¹ apart.", "positions_Å": "Ge2 3.84 1.37 13.65; Si4 1.89 2.73 13.63; Si5 5.79 2.73 13.63; H75 1.88 3.61 14.84; H83 5.80 3.60 14.84; H84 3.84 0.47 14.90"}, "after_the_step": {"moving_atoms": "SiH", "modes_given": "3 of 6", "bands": [{"assignment": "Si–H stretch of SiH on Ge and two Si", "at": "Si4", "modes": 1, "harmonic_per_cm": {"r²SCAN+rVV10": 2131, "rev-vdW-DF2": 2050, "PBEsol": 2065}, "with_anharmonicity_per_cm": 2050, "harmonic_with_D_per_cm": 1532, "bond_Å": {"r²SCAN+rVV10": 1.497, "rev-vdW-DF2": 1.511, "PBEsol": 1.512}, "force_constant_eV_per_Å2": 15.6}, {"assignment": "bend of SiH on Ge and two Si", "at": "Si4", "modes": 2, "harmonic_per_cm": {"r²SCAN+rVV10": 622, "rev-vdW-DF2": 597, "PBEsol": 583}, "range_per_cm": [615, 636], "harmonic_with_D_per_cm": 460, "normal_intensity_km_per_mol": {"r²SCAN+rVV10": 1.3, "rev-vdW-DF2": 1.4, "PBEsol": 0.9}}], "agreement": "rev-vdW-DF2's wavenumbers lie a mean 3.9% below r²SCAN+rVV10's. PBEsol's wavenumbers lie a mean 4.7% below r²SCAN+rVV10's.", "positions_Å": "Si4 1.93 2.68 13.63; H75 1.85 3.59 14.81"}, "difference_spectrum": {"about": "r²SCAN+rVV10's harmonic spectrum of the moving groups alone, after the step less before, for a field along the normal, with Gaussian lines 20 cm⁻¹ wide at half height. These are its largest peaks above 950 cm⁻¹ that come from the bands given, each as the km/mol of one line of the same height. A band that only shifts makes a loss beside a gain, though one of the two can be too low or too weak to be listed. Gases aren't included. Nor are any groups that were held, whose intensities can change by as much or more, as an adsorbate screens or turns them.", "peaks": [{"per_cm": 2152, "mostly": "Si–H stretch of SiH on Ge and two Si"}, {"per_cm": 2129, "mostly": "Si–H stretch of SiH on Ge and two Si"}, {"per_cm": 2063, "loss": 15, "mostly": "Ge–H stretch of GeH on three Si"}], "held_groups": "By PBEsol's forces in fields of ±0.1 V/Å, and with each bond as a local mode, the held bonds' stretches' summed normal intensity goes from 69 to 64 km/mol for 9 Si–H."}, "run_times": ["r²SCAN+rVV10 relaxation in VASP, after a rough warm-up in PBEsol, 2 runs (82 to 84 atoms): 364 to 432 s each on 32 vCPUs (AMD EPYC).", "r²SCAN+rVV10 force constants and dipole derivatives by finite differences in VASP, after a rough warm-up in PBEsol, 3 runs (82 to 84 atoms): 2,373 to 5,231 s each on 32 vCPUs (AMD EPYC).", "r²SCAN+rVV10 forces in two fields along the normal in VASP, after a rough warm-up in PBEsol, 2 runs (82 to 84 atoms): 475 to 482 s each on 32 vCPUs (AMD EPYC).", "rev-vdW-DF2 relaxation in VASP, after a rough warm-up in PBEsol, 2 runs (82 to 84 atoms): 484 to 691 s each on 16 vCPUs (AMD EPYC).", "rev-vdW-DF2 force constants and dipole derivatives by finite differences in VASP, after a rough warm-up in PBEsol, 2 runs (82 to 84 atoms): 2,199 to 5,015 s each on 16 vCPUs (AMD EPYC).", "rev-vdW-DF2 forces in two fields along the normal in VASP, after a rough warm-up in PBEsol, 2 runs (82 to 84 atoms): 429 to 504 s each on 16 vCPUs (AMD EPYC).", "PBEsol relaxation in VASP, after a rough warm-up in PBEsol, 2 runs (82 to 84 atoms): 369 to 599 s each on 16 vCPUs (AMD EPYC).", "PBEsol force constants and dipole derivatives by finite differences in VASP, after a rough warm-up in PBEsol, 2 runs (82 to 84 atoms): 835 to 3,100 s each on 16 vCPUs (AMD EPYC, Intel Xeon).", "PBEsol Born charges by perturbation theory in VASP, after a rough warm-up in PBEsol, 2 runs (82 to 84 atoms): 1,117 to 1,702 s each on 16 vCPUs (AMD EPYC, Intel Xeon).", "PBEsol forces in two fields along the normal in VASP, after a rough warm-up in PBEsol, 2 runs (82 to 84 atoms): 232 to 341 s each on 16 vCPUs (AMD EPYC)."]}